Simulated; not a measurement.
{"material": "amorphous B₄₉Ge₃₉Si₁₂ oxide", "family": "silicate glasses and oxynitrides", "design": {"base": "B", "second": "Ge", "second_percent": 39, "third": "Si", "third_percent": 12, "fourth": null, "fourth_percent": 0, "nitrogen": 0}, "nominal_atomic_percent": {"B": 17.79, "Ge": 14.16, "O": 63.7, "Si": 4.36}, "method": "One cell of this glass, which learned potentials quenched from the melt and DFT then relaxed. One cell's values scatter about the glass's. Springs kept the hot anions from pairing. So fast a quench leaves more disorder than a real glass has, and the composition may really crystallise or unmix. VASP then calculated the cells in r²SCAN+rVV10 at one k-point, without spin. A cell counts as relaxed if no force is over 0.15 eV/Å. A learned potential proposes how the ions follow a strain or a field, and directions in which it slides are pinned. That can leave one cell's modulus a fifth too high. The moduli are Voigt's averages, an upper bound. Neighbours are counted within 1.32 times the cation's usual distance to its three nearest anions, and their means are over the cations. The mean bond length averages each kind of bond's median. The formation energy is from the elements' crystals and molecules, whose runs had their own cutoff and k-meshes, with no correction. The electrons' responses are plain r²SCAN's. The spectrum is of independent electrons on a finer mesh, with the empty bands raised by HSE06's shift. Tauc's line is fitted where α is 30,000 to 200,000 per cm, and no gap is given where it ends well below the cells' lowest transitions. The index is at 633 nm, from ε∞ in a finite field, with that spectrum's dispersion.", "check_against_measurements": {"summary": "Against measurements on dense films and bulk glasses of oxides and oxynitrides, this method's mean error, and its root-mean-square error in a change, were: density 1% low and 5% (45 cases); Young's modulus 18% low and 21% (29 cases); index 1% high and 3% (34 cases); dielectric constant κ 3% low and 37% (76 cases); Tauc gap 13% low and 23% (31 cases, and 1 with no value). Over amorphous materials of all sorts, they were 1% high and 2% for 50 bond lengths, and 1% high and 13% for 53 coordination numbers. No formation energy or thermal conductivity was compared.", "properties": {"density": {"bar": "met", "least_change_taken_as_resolved": "12%"}, "Young's modulus": {"bar": "missed, with an error in a change of 21% (23% among films), against a bar of 11% and 64% for predicting no change", "least_change_taken_as_resolved": "26%"}, "refractive index": {"bar": "missed, with an error in a change of 4.1% among films, against a bar of 3.5% and 19% for predicting no change", "least_change_taken_as_resolved": "7%"}, "dielectric constant κ": {"bar": "missed, with an error in a change of 37% (45% among films), against a bar of 15% and 90% for predicting no change", "least_change_taken_as_resolved": "57%"}, "Tauc gap": {"bar": "missed, with an error in a change of 23%, against a bar of 9% and 39% for predicting no change", "least_change_taken_as_resolved": "26%"}, "mean bond length": {"bar": "missed, with an error in a change of 2.7% among films, against a bar of 2% and 22% for predicting no change", "least_change_taken_as_resolved": "4%"}, "mean coordination number": {"bar": "missed, with an error in a change of 13% (15% among films), against a bar of 10% and 69% for predicting no change", "least_change_taken_as_resolved": "17%"}}}, "atoms_in_the_cell": {"B": 18, "Ge": 15, "O": 65, "Si": 4}, "density_g_per_cm3": 2.853, "youngs_modulus_gpa": 36.706, "mean_coordination": 3.514, "mean_bond_length_angstrom": 1.574, "formation_energy_ev_per_atom": -2.207, "bulk_modulus_gpa": 30.488, "shear_modulus_gpa": 14.125, "failures": [], "structure_from_the_learned_potential": {"cubic_cell_side_angstrom": 11.261, "positions_angstrom": {"B": [[7.676, 10.088, 2.6], [11.125, 0.798, 4.746], [5.328, 1.077, 8.701], [2.822, 6.81, 3.349], [3.278, 1.984, 0.782], [8.995, 7.386, 5.122], [4.42, 0.043, 4.971], [11.069, 3.403, 6.27], [1.545, 2.643, 4.75], [6.24, 11.054, 0.953], [8.494, 7.342, 0.431], [10.526, 8.51, 6.977], [1.788, 9.755, 10.456], [4.666, 5.329, 3.203], [0.702, 7.908, 3.136], [4.482, 7.074, 1.67], [4.789, 3.143, 7.55], [0.379, 6.286, 1.301]], "Ge": [[6.53, 7.27, 9.516], [2.722, 1.01, 9.437], [9.493, 1.273, 9.806], [3.763, 9.102, 6.586], [6.68, 2.063, 10.822], [8.449, 3.494, 4.739], [7.163, 0.368, 4.975], [9.358, 5.778, 2.742], [5.716, 4.623, 5.535], [3.301, 1.829, 2.956], [1.906, 7.729, 7.79], [9.619, 11.174, 6.953], [6.518, 7.475, 6.478], [4.621, 9.147, 11.009], [10.415, 9.67, 11.208]], "O": [[10.988, 2.141, 9.942], [10.344, 0.106, 3.88], [5.1, 7.775, 0.704], [0.605, 9.05, 10.458], [3.509, 5.734, 3.832], [1.794, 2.01, 8.359], [7.39, 7.388, 7.988], [1.095, 3.378, 5.787], [3.488, 10.432, 5.482], [4.636, 3.475, 6.245], [3.446, 4.983, 10.742], [4.197, 3.85, 8.546], [10.068, 3.483, 5.352], [8.874, 9.495, 2.885], [3.372, 2.05, 10.695], [7.619, 7.335, 5.112], [7.405, 4.287, 5.887], [0.158, 9.031, 3.685], [0.913, 1.519, 4.259], [7.848, 1.882, 4.471], [2.905, 9.073, 10.823], [6.575, 1.121, 1.039], [9.596, 8.163, 6.059], [10.814, 5.327, 1.834], [10.894, 10.402, 1.459], [8.376, 2.373, 10.571], [0.217, 7.617, 7.381], [1.607, 7.159, 3.835], [4.193, 0.581, 3.738], [2.901, 7.562, 6.315], [1.697, 11.076, 10.134], [5.502, 8.903, 6.526], [5.614, 2.098, 7.854], [4.132, 0.391, 8.606], [1.204, 6.045, 0.261], [1.139, 4.301, 9.579], [9.41, 8.274, 0.065], [6.221, 0.792, 9.68], [5.007, 10.686, 0.48], [8.539, 4.302, 3.189], [5.833, 3.578, 10.68], [5.489, 5.896, 9.401], [4.157, 2.663, 1.622], [6.9, 10.674, 3.546], [5.56, 0.353, 5.667], [2.721, 9.318, 8.044], [9.741, 6.689, 4.208], [8.422, 6.775, 1.681], [10.884, 3.427, 7.616], [2.222, 6.642, 9.096], [8.207, 10.73, 6.04], [7.618, 6.855, 10.776], [5.054, 5.889, 2.027], [9.483, 10.901, 10.406], [2.358, 1.257, 1.531], [5.614, 8.782, 9.609], [5.384, 6.175, 6.23], [10.468, 9.762, 7.548], [0.35, 7.553, 1.862], [5.519, 4.468, 3.816], [7.162, 10.087, 1.33], [2.7, 2.98, 4.118], [10.86, 0.811, 6.078], [9.053, 1.048, 8.128], [3.369, 7.554, 2.32]], "Si": [[1.99, 5.5, 10.223], [0.581, 2.989, 8.855], [10.395, 10.058, 2.947], [4.776, 4.546, 9.906]]}}, "structure_relaxed_by_dft": {"cubic_cell_side_angstrom": 11.234, "positions_angstrom": {"B": [[7.657, 10.052, 2.601], [11.118, 0.817, 4.737], [5.333, 1.047, 8.697], [2.831, 6.798, 3.346], [3.271, 1.978, 0.762], [8.981, 7.375, 5.105], [4.399, 0.061, 4.967], [11.044, 3.422, 6.262], [1.563, 2.674, 4.743], [6.222, 11.027, 0.957], [8.451, 7.324, 0.433], [10.504, 8.492, 6.967], [1.773, 9.715, 10.425], [4.675, 5.302, 3.187], [0.7, 7.898, 3.137], [4.489, 7.051, 1.65], [4.761, 3.121, 7.543], [0.362, 6.281, 1.289]], "Ge": [[6.507, 7.25, 9.487], [2.719, 0.982, 9.402], [9.473, 1.27, 9.79], [3.753, 9.1, 6.584], [6.672, 2.065, 10.815], [8.417, 3.487, 4.741], [7.142, 0.36, 4.967], [9.319, 5.775, 2.733], [5.68, 4.603, 5.53], [3.284, 1.836, 2.942], [1.905, 7.694, 7.768], [9.604, 11.157, 6.938], [6.502, 7.463, 6.446], [4.604, 9.13, 10.965], [10.378, 9.638, 11.178]], "O": [[10.988, 2.106, 9.923], [10.334, 0.133, 3.865], [5.096, 7.747, 0.671], [0.589, 9.009, 10.424], [3.525, 5.722, 3.829], [1.804, 1.99, 8.315], [7.378, 7.37, 7.959], [1.098, 3.416, 5.768], [3.457, 10.433, 5.482], [4.6, 3.452, 6.235], [3.449, 4.977, 10.744], [4.171, 3.829, 8.541], [10.04, 3.499, 5.345], [8.862, 9.474, 2.897], [3.376, 2.033, 10.649], [7.601, 7.308, 5.077], [7.367, 4.26, 5.903], [0.17, 9.029, 3.687], [0.95, 1.529, 4.264], [7.841, 1.868, 4.452], [2.888, 9.037, 10.806], [6.555, 1.122, 1.057], [9.565, 8.155, 6.05], [10.752, 5.32, 1.795], [10.865, 10.382, 1.448], [8.371, 2.376, 10.569], [0.213, 7.588, 7.372], [1.609, 7.138, 3.821], [4.184, 0.597, 3.726], [2.904, 7.549, 6.291], [1.676, 11.038, 10.101], [5.495, 8.901, 6.476], [5.585, 2.077, 7.849], [4.142, 0.339, 8.609], [1.21, 6.046, 0.267], [1.16, 4.266, 9.581], [9.366, 8.246, 0.035], [6.239, 0.779, 9.673], [4.985, 10.66, 0.486], [8.5, 4.302, 3.191], [5.826, 3.575, 10.66], [5.467, 5.877, 9.345], [4.14, 2.674, 1.608], [6.867, 10.628, 3.546], [5.541, 0.368, 5.665], [2.709, 9.29, 8.048], [9.739, 6.686, 4.191], [8.372, 6.795, 1.701], [10.866, 3.425, 7.61], [2.225, 6.604, 9.068], [8.192, 10.696, 6.029], [7.58, 6.811, 10.755], [5.055, 5.857, 2.002], [9.438, 10.864, 10.374], [2.354, 1.24, 1.517], [5.587, 8.766, 9.555], [5.356, 6.165, 6.209], [10.467, 9.75, 7.534], [0.324, 7.54, 1.869], [5.518, 4.429, 3.805], [7.15, 10.057, 1.325], [2.713, 3.014, 4.094], [10.845, 0.83, 6.071], [9.029, 1.067, 8.108], [3.387, 7.543, 2.318]], "Si": [[1.994, 5.482, 10.213], [0.596, 2.97, 8.837], [10.377, 10.05, 2.946], [4.761, 4.536, 9.888]]}}, "run_times": ["melt and quench on the learned potential PET-MAD-S 1.6 (with VASP's single points, to correct its pressure), 6 runs (99 to 102 atoms): 7,743 to 10,690 s each on 4 vCPUs (AMD EPYC).", "r²SCAN+rVV10 relaxation in VASP, 6 runs (99 to 102 atoms): 520 to 2,666 s each on 16 vCPUs (AMD EPYC, Intel Xeon).", "r²SCAN response to a field in VASP, 4 runs (99 to 102 atoms): 1,178 to 3,291 s each on 16 vCPUs (AMD EPYC, Intel Xeon).", "r²SCAN response to a field in VASP (again, by damped steps, as the Born charges had missed their sum rule) (99 atoms): 3,866 s on 16 vCPUs (AMD EPYC).", "r²SCAN+rVV10 force constants in VASP, 4 runs (99 to 102 atoms): 1,323 to 1,809 s each on 16 vCPUs (AMD EPYC).", "r²SCAN+rVV10 elastic constants in VASP, 6 runs (99 to 102 atoms): 1,653 to 2,664 s each on 16 vCPUs (AMD EPYC, Intel Xeon).", "HSE06 levels in VASP, 4 runs (99 to 102 atoms): 159 to 338 s each on 16 vCPUs (AMD EPYC, Intel Xeon).", "r²SCAN optical spectrum in VASP, 4 runs (99 to 102 atoms): 500 to 818 s each on 16 vCPUs (AMD EPYC, Intel Xeon)."]}